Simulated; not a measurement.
{"formula": "Sr2PtAuN", "space_group": "P4/mmm", "property": "plasma frequency and Fermi velocity", "method": {"name": "r²SCAN", "program": "The DFT code and BoltzTraP2 26.3.1", "known_error": "In our tests on 28 metals, its plasma frequencies missed the measured ones by 13% in the median and were mostly too high, most of all in the magnets Fe and FeSn, at 1.7 and 2.6 times the measured."}, "notes": ["The sums over the Fermi surface are at 300 K, without spin–orbit coupling. The plasma frequency is Drude's, unscreened. All electrons are taken to have one mean free path λ, which isn't calculated. Correlations that make electrons heavier are left out."], "caution": "Some of these results are doubtful; see the notes after them.", "values": {"plasma_frequency_eV": 4.29, "rms_fermi_velocity_1e5_m_per_s": 6.12, "resistivity_times_mean_free_path_1e-16_ohm_m2": 17.2, "lowest_plasma_frequency_eV": 3.47, "highest_plasma_frequency_eV": 5.58, "resistivity_times_mean_free_path_along_best_axis_1e-16_ohm_m2": 9.89, "resistivity_times_mean_free_path_along_worst_axis_1e-16_ohm_m2": 27.3}, "structure": {"cell": {"a": 5.383, "c": 3.843}, "sites": [["Sr", "2e", 0, 0.5, 0.5], ["Pt", "1a", 0, 0, 0], ["Au", "1c", 0.5, 0.5, 0], ["N", "1b", 0, 0, 0.5]], "relaxed_in": "r²SCAN", "starting_structure": "a calculated one from the Alexandria database"}, "ground_state": {"method": "r²SCAN", "program": "dft", "energy_above_hull_meV_per_atom": 33, "magnetic_order": "none"}, "notes_on_the_results": {"notes": ["The plasma frequency is 3.47 eV in the ab plane and 5.58 along c, with a root mean square of 4.29. On their own k-mesh, these sums have 0.42 states per eV and atom at the Fermi level.", "The resistivity times λ is 27.3 × 10⁻¹⁶ Ω m² in the ab plane and 9.89 along c, with a harmonic mean of 17.2.", "A check of the slopes at some points suggests that the interpolation makes the plasma frequency about 3% too low."]}, "run_times": {"this_property": ["r²SCAN single point with band energies, 8 runs (5 atoms, 350 k-points): from 13 s (bands at 80 k-points) to 21 s (bands at 320 k-points) on 4 vCPUs (AMD EPYC), summing to 2.2 min.", "r²SCAN single point with band energies, 16 runs (5 atoms, 350 k-points): from 7 s (bands at 441 k-points) to 17 s (bands at 2,014 k-points) on 16 vCPUs (AMD EPYC), summing to 3.5 min.", "BoltzTraP2, band interpolation and Boltzmann transport, 5 runs (5 atoms, 4 bands): from 6 s (180 irreducible k-points) to 73 s (2,873 irreducible k-points) on 4 vCPUs, summing to 1.8 min.", "BoltzTraP2, band interpolation and Boltzmann transport, 2 runs (5 atoms, 4 bands): 5.2 min (7,776 irreducible k-points) and 20 min (16,112 irreducible k-points) on 32 vCPUs (AMD EPYC).", "Together these used 15 vCPU-hours."]}}